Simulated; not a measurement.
{"formula": "HfZr2Co", "space_group": "Cmcm", "property": "plasma frequency and Fermi velocity", "method": {"name": "r²SCAN", "program": "The DFT code and BoltzTraP2 26.3.1", "known_error": "In our tests on 28 metals, its plasma frequencies missed the measured ones by 13% in the median and were mostly too high, most of all in the magnets Fe and FeSn, at 1.7 and 2.6 times the measured."}, "notes": ["BoltzTraP2 interpolated the bands from 2016 irreducible k-points. The sums over the Fermi surface are at 300 K, without spin–orbit coupling. The plasma frequency is Drude's, unscreened. All electrons are taken to have one mean free path λ, which isn't calculated. Correlations that make electrons heavier are left out.", "These are the figures of the magnetic order that is given, and can change much with that order.", "The remaining notes are on the crystal's structure and ground state.", "r²SCAN puts the magnetic metals Cr, Fe and Co too low in energy beside many of their compounds, so one that has been made can seem unstable, most of all where that element is among its competing phases.", "r²SCAN can give a metal moments that are too large, or that the real one lacks, and can choose the wrong order."], "values": {"plasma_frequency_eV": 1.87, "rms_fermi_velocity_1e5_m_per_s": 1.86, "resistivity_times_mean_free_path_1e-16_ohm_m2": 28.7, "lowest_plasma_frequency_eV": 1.39, "highest_plasma_frequency_eV": 2.17, "resistivity_times_mean_free_path_along_best_axis_1e-16_ohm_m2": 21.8, "resistivity_times_mean_free_path_along_worst_axis_1e-16_ohm_m2": 52.9}, "structure": {"cell": {"a": 3.18, "b": 10.717, "c": 9.222}, "sites": [["Hf", "4c", 0, 0.0826, 0.25], ["Zr", "8f", 0, 0.368, 0.0554], ["Co", "4c", 0, 0.7737, 0.25]], "relaxed_in": "r²SCAN", "starting_structure": "a calculated one from the Alexandria database"}, "ground_state": {"method": "r²SCAN", "program": "dft", "energy_above_hull_meV_per_atom": 61, "magnetic_order": "antiferromagnetic"}, "notes_on_the_results": {"notes": ["The plasma frequency is 2.17 eV along a, 1.97 along c and 1.39 along b, with a root mean square of 1.87. On their own k-mesh, these sums have 0.76 states per eV and atom at the Fermi level.", "The resistivity times λ is 21.8 × 10⁻¹⁶ Ω m² along a, 25.2 along c and 52.9 along b, with a harmonic mean of 28.7."]}, "run_times": {"this_property": ["r²SCAN single point with band energies, 14 runs (16 atoms, 288 k-points, spin-polarised): from 71 s (bands at 56 k-points) to 5.9 min (bands at 320 k-points) on 16 vCPUs (Intel Xeon), summing to 38 min.", "BoltzTraP2, band interpolation and Boltzmann transport, 5 runs (16 atoms): from 5 s (30 bands, 56 irreducible k-points) to 33 s (32 bands, 2,016 irreducible k-points) on 4 vCPUs (Intel Xeon), summing to 60 s.", "Together these used 10 vCPU-hours."]}}